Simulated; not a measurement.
{"formula": "TaV2O6", "space_group": "P1", "property": "magnetic ground state among collinear orders", "method": {"name": "r²SCAN+U (U = 1 eV on V)", "program": "dft", "known_error": "On oxides and halides with a U in our tests, it told rightly whether a magnet has a net moment or is an antiferromagnet in 158 of 184, missed measured ordered moments by 0.3 μB on average, and gave an order to 10 of 11 that really have none. Its competing phases and elements may have used one too. Put on one zero, their energies agreed within 0.13 meV per atom in nine of ten, but about one magnetic run in fifty ended in another state."}, "notes": ["The moments are spins alone, and a site's is that within a sphere whose radius is about 0.4 of its atom's shortest bond.", "A label such as V1 counts that element's sites, in the structure's order.", "The values with spin–orbit coupling rest on a further run, with no atom moved and the spins started along c. All the others leave it out.", "In our tests on oxides, the gap in r²SCAN with a U missed measured ones by 0.5 eV on average, and was about as often too wide as too narrow."], "caution": "Some of these results are doubtful; see the notes after them.", "values": {"magnetic_order": "antiferromagnetic", "kind_of_order_is_decided_in_this_method": true, "net_moment_μB_per_formula_unit": 0.0, "site_moments_μB": {"V1": [1.46, -1.46], "V2": [0.78, -0.78], "O4": [0.07, -0.07]}, "with_spin_orbit": {"sizes_of_spin_moments_μB": {"V": {"from": 0.78, "to": 1.46}}}, "without_it_on_the_same_k_points": {"sizes_of_spin_moments_μB": {"V": {"from": 0.78, "to": 1.46}}}, "list_of_orders": [{"order": "the ground state's order (spins opposed in none of the V1–V2 pairs at 2.98 Å, none at 3.03 Å, all at 3.07 Å, all of the V1–V1 pairs at 3.71 Å, all of the V2–V2 pairs at 3.71 Å and none of the V1–V2 pairs at 4.90 Å)", "energy_meV_per_magnetic_atom": -0.9}, {"order": "spins opposed in none of the V1–V2 pairs at 2.98 Å, none at 3.03 Å, all at 3.07 Å, all of the V1–V1 pairs at 3.71 Å, all of the V2–V2 pairs at 3.71 Å and all of the V1–V2 pairs at 4.90 Å", "energy_meV_per_magnetic_atom": -0.5}, {"order": "parallel spins", "energy_meV_per_magnetic_atom": 0}]}, "structure": {"cell": {"a": 3.708, "b": 5.089, "c": 6.14, "alpha": 68.16, "beta": 79.1, "gamma": 73.69}, "sites": [["Ta", "1a", 0, 0, 0], ["V", "1a", 0.3345, 0.2139, 0.3706], ["V", "1a", 0.9623, 0.6925, 0.5636], ["O", "1a", 0.1171, 0.277, 0.6828], ["O", "1a", 0.1724, 0.6302, 0.2612], ["O", "1a", 0.4692, 0.1346, 0.052], ["O", "1a", 0.4871, 0.7583, 0.5433], ["O", "1a", 0.8872, 0.1132, 0.3366], ["O", "1a", 0.9274, 0.7621, 0.8555]], "relaxed_in": "r²SCAN+U (U = 1 eV on V)", "starting_structure": "a calculated one from the Alexandria database"}, "ground_state": {"method": "r²SCAN+U", "program": "dft", "energy_above_hull_meV_per_atom": 87}, "notes_on_the_results": {"notes": ["By their coarse meshes of k-points, the list's energies can be several meV off.", "Another structure of this formula, one from Alexandria in space group Pmn2_1, lies 75 meV per atom below the crystal.", "Spins are parallel out to 3.02 Å, and opposed in all of the V1–V2 pairs at 3.07 Å and in all of the V1–V1 pairs at 3.71 Å. The spins form alternating (110) layers, 3.2 Å apart. The pairs that O bridges at over 140° are V–O–V at 3.71 Å (144 to 161°), all opposed.", "This is the lowest state found from 18 collinear starts. The list's distances and energies, per V, are from rougher runs with fewer k-points, on the structure relaxed from parallel spins. With the two compared states relaxed and with the full k-points, this state lies 2.5 meV per V below parallel spins. The list leaves out further states, from +1.3 up.", "The electrons with a U may settle in several states, and this is the lowest that a search found in this cell."]}}